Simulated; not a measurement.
{"formula": "SrMg5Pt2", "space_group": "Immm", "property": "orbital make-up of the electronic states", "method": {"name": "r²SCAN, with Löwdin's projections of the states", "program": "our DFT code", "known_error": "In our tests on 61 crystals, our DFT code and VASP agreed within 0.05 eV on a centre and 1 point on a share nine times in ten, but another choice of orbitals often changes a share by 10 to 60% of itself, and typically moves a centre by 0.1 eV, or by 0.3 for an early metal's d and 0.7 for a metal's p."}, "notes": ["Our DFT code projects the states on free atoms' orbitals, made orthogonal by Löwdin's method, and our own script averages over energy, so counts and shares are approximate.", "A shell's centre is the mean energy of the middle 80% of its filled states, over all its element's atoms, and its marks are the means around their 10% and 90% points. Its count includes its share of the bonds, so a formally empty shell has one too.", "Energies are from the Fermi level, and states are counted down to −12 eV. A shell may have gaps between its marks, so its centre is a mean and needn't be a level. Weight in a distant band can pull a mark far out, and the centre too.", "Densities of states are of both spins, and are converged to about 5%, except beside narrow peaks and in dips. Those at the Fermi level are averaged over about 0.1 eV, so beside a steep edge they take in its tail.", "The empty d shell of Sr is projected on for the shares, and not for the counts.", "The d shell of Sr is wide enough to take in part of the neighbours' states, so its weight at the Fermi level can be too high.", "These states are calculated without spin–orbit coupling, which would split Pt 5d."], "caution": "Some of these results are doubtful; see the notes after them.", "structure": {"cell": {"a": 4.322, "b": 8.112, "c": 10.32}, "sites": [["Sr", "2a", 0, 0, 0], ["Mg", "2d", 0.5, 0, 0.5], ["Mg", "8l", 0, 0.1828, 0.3306], ["Pt", "4j", 0.5, 0, 0.249]], "relaxed_in": "r²SCAN", "starting_structure": "a calculated one from the Alexandria database"}, "values": {"filled_shells": {"Pt 5d": {"electrons_per_atom": 9.6, "centre_eV": -3.34, "lower_mark_eV": -3.9, "upper_mark_eV": -2.6}}, "states_at_the_fermi_level_per_eV_per_atom": 0.54, "mean_states_per_eV_per_atom_in_ranges_from_the_fermi_level": {"−1.5 to 0 eV": 0.34, "−0.3 to 0 eV": 0.45, "0 to 0.3 eV": 0.47, "0 to 1.5 eV": 0.46}, "shares_at_the_fermi_level_percent": {"Sr 4d": 21, "Pt 5d": 9, "the rest": 71}, "states_at_the_fermi_level_per_eV_per_atom_of_its_element": {"Sr 4d": 0.89, "Pt 5d": 0.18}}, "ground_state": {"method": "r²SCAN", "program": "our DFT code", "energy_above_hull_meV_per_atom": 14, "magnetic_order": "none"}, "notes_on_the_results": {"notes": ["Within 1.5 eV of the Fermi level the density of states, per eV and atom and averaged over about 0.1 eV, is highest (0.54) at the Fermi level. Within 1.5 eV of the Fermi level it is lowest (0.25) at −1.35 eV.", "The rest of the states lies in shells that aren't named, such as most elements' outer s, or in no orbital, as between the atoms. At the Fermi level it is so large that the named shells are a poor description. Most metals' empty p shells aren't projected on, so their neighbours' counts and shares take in part of that weight."]}, "run_times": {"this_property": ["Our DFT code, r²SCAN single point with density of states, 2 runs (8 atoms, 9×9×9 k-mesh, 17×17×17 k-mesh for the density of states): 39 s each on 16 vCPUs (AMD EPYC).", "Of these, the runs added for the analysis of the shells (methods run: r²SCAN) used 10 vCPU-minutes.", "Of these, the runs added for the analysis of the Fermi level (methods run: r²SCAN) used 10 vCPU-minutes.", "A calculation may also rest on runs that weren't added for it."]}}